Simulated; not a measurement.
{"material": "amorphous Ta₂O₅ on monolayer WS₂", "family": "amorphous insulators on monolayer channels", "design": {"channel": "WS2", "host": "Ta", "guest": null, "share": 0.4, "nitrogen": 0}, "what": "one periodic stack of amorphous Ta₂O₅ and monolayer WS₂, with two interfaces", "formula": "Ta30W12H8O79S24", "method": "A stack is periodic, with one perfect trigonal prismatic sheet of 12 formula units between the two faces of a film of the insulator. The film was melted and quenched alone by the learned potential PET-MAD, with every mass set to 25 u, and four hydrogens on each face, which extra anions balance (two H₂O in an oxide). Restraints kept it within 21 Å, the anions apart, and each hydrogen on an anion near its face. That potential, with D3's dispersion, laid the sheet on the film and set the stack's height. Then r²SCAN+rVV10 relaxed its atoms for up to about eight steps at Γ, and r²SCAN at one other k-point lined up the sheet and the film's middle by the potentials at their atoms. The insulator's edges are medians over 6 cells of the glass alone, which PET-MAD quenched and r²SCAN relaxed. They are from PBE0 with 1/ε∞ of exact exchange, in one snapshot of PET-MAD's zero-point and 300 K vibrations. The sheet is cut from the 2H crystal, as r²SCAN+rVV10 relaxes that. Its edges are the free sheet's in HSE06, each moved as spin–orbit coupling moves r²SCAN's. The code is our DFT code, but for the crystal, the spin–orbit shifts and the glass's ε∞, which are VASP's.", "check_against_measurements": {"summary": "This method failed its check, against 20 barriers for holes by photoemission on MoS₂ and WS₂ of one or more layers. A change of insulator was 1.31 eV off (root mean square), where 0.5 was allowed and predicting no change gives 1.28. The values were 1.0 eV off, and the worst, one each of TiO₂ and ZnO, 2.5 eV. Three changes of channel on silica were 0.95 eV off, against 0.57. Six conduction edges by internal photoemission were from 0.4 eV too low to 1.4 eV too high. These figures are from before hydrogen was tethered to the anions in the melt. The channel's gap, which the barrier for electrons subtracts, is unchecked, as are the density, the permittivity and the bonds.", "properties": {}}, "caveats": ["The barriers rest on the dipoles of the film's faces, which the potential and the assumed amount of hydrogen set, and the standard errors leave that out. The potential feels no long-range field, and nothing keeps a film unpolarised. So a stack's barriers are for the film's middle, between faces whose own can differ by 2 eV. An insulator that is grown on a sheet may meet it quite differently, and its screening of the sheet's gap isn't included.", "A stack has a gap if r²SCAN gives it over 0.3 eV at its one k-point. The others are averaged in, and the mean is unsound if they are the majority.", "By our own rule, a cell is partly crystallised if its cations' strongest Bragg peak is over half a perfect crystal's. Glassy ones have 0.15 to 0.4 of it, and some lie between.", "The hybrid's gaps of these glasses can miss those of real films by about 2 eV either way. Silica's is 9.9 eV against a measured 8.9 (Afanas'ev and Stesmans, 2000).", "The quick quench leaves defects in some films, such as molecules of water, or silicon with under four anions."], "this_stack": {"electron_barrier_ev": 0.737, "hole_barrier_ev": 2.852, "r2scan_gap_at_one_k_point_ev": 2.25}, "mean_of_all_stacks": {"electron_barrier_ev": 0.721, "hole_barrier_ev": 2.868, "percent_with_a_gap": 100.0}, "partly_crystallised": false, "strongest_bragg_peak_of_the_cations": 0.318, "closest_pair_across_without_hydrogen": {"atoms": "S–O", "angstrom": 2.98}, "hydrogens_on_no_anion": 0, "oxygens_with_two_or_more_hydrogens": 1, "quench_ps": 13.8, "structure_from_learned_potential": {"lattice_angstrom": [[10.97, 0.0, 0.0], [-5.485, 9.5, 0.0], [0.0, 0.0, 26.601]], "sites_fractional": [["W", 0.1694, 0.6596, 0.0463], ["S", 0.8361, 0.3266, 0.9877], ["S", 0.8355, 0.3251, 0.105], ["W", 0.3355, 0.9923, 0.0461], ["S", 0.0021, 0.6589, 0.9877], ["S", 0.003, 0.6597, 0.1053], ["W", 0.1688, 0.1588, 0.0461], ["S", 0.8358, 0.8254, 0.9878], ["S", 0.8363, 0.8273, 0.1051], ["W", 0.3363, 0.4937, 0.0464], ["S", 0.0031, 0.16, 0.9873], ["S", 0.0026, 0.1594, 0.1047], ["W", 0.5012, 0.8246, 0.0457], ["S", 0.1694, 0.4923, 0.9876], ["S", 0.1689, 0.4926, 0.105], ["W", 0.5038, 0.3263, 0.0467], ["S", 0.1691, 0.993, 0.9873], ["S", 0.1695, 0.9937, 0.105], ["W", 0.6696, 0.6593, 0.0468], ["S", 0.3376, 0.3269, 0.9883], ["S", 0.3355, 0.326, 0.1043], ["W", 0.8365, 0.9928, 0.046], ["S", 0.5037, 0.6582, 0.9876], ["S", 0.5025, 0.6598, 0.1051], ["W", 0.669, 0.1596, 0.046], ["S", 0.3353, 0.8255, 0.987], ["S", 0.3361, 0.8262, 0.1049], ["W", 0.8366, 0.4928, 0.0468], ["S", 0.5027, 0.1603, 0.9876], ["S", 0.5028, 0.1591, 0.1049], ["W", 0.0032, 0.8263, 0.0465], ["S", 0.6709, 0.493, 0.9886], ["S", 0.6697, 0.4929, 0.1056], ["W", 0.0024, 0.3259, 0.0463], ["S", 0.6695, 0.9928, 0.9871], ["S", 0.6676, 0.9913, 0.1034], ["O", 0.3667, 0.1163, 0.6674], ["Ta", 0.6002, 0.0741, 0.5723], ["Ta", 0.7442, 0.724, 0.298], ["Ta", 0.9821, 0.7115, 0.6015], ["O", 0.732, 0.0134, 0.5545], ["Ta", 0.2347, 0.8922, 0.4183], ["O", 0.9172, 0.2768, 0.3733], ["O", 0.8256, 0.4799, 0.8743], ["O", 0.799, 0.8554, 0.4959], ["Ta", 0.6815, 0.4756, 0.3974], ["O", 0.1759, 0.9461, 0.3553], ["O", 0.6588, 0.7236, 0.5969], ["O", 0.832, 0.5468, 0.7897], ["Ta", 0.6611, 0.5737, 0.6403], ["O", 0.971, 0.5667, 0.5438], ["O", 0.2508, 0.2654, 0.8793], ["O", 0.7714, 0.1815, 0.4489], ["O", 0.0967, 0.9016, 0.6501], ["O", 0.3149, 0.8144, 0.3726], ["Ta", 0.467, 0.7922, 0.3513], ["Ta", 0.6537, 0.7271, 0.7523], ["O", 0.1407, 0.2859, 0.4003], ["Ta", 0.3281, 0.4278, 0.3979], ["O", 0.2947, 0.8119, 0.6771], ["O", 0.7421, 0.1412, 0.305], ["O", 0.7366, 0.5622, 0.3347], ["O", 0.3438, 0.3737, 0.2218], ["Ta", 0.9758, 0.5051, 0.8259], ["O", 0.6204, 0.576, 0.7949], ["O", 0.9046, 0.998, 0.6251], ["Ta", 0.3638, 0.7227, 0.8252], ["Ta", 0.9662, 0.2107, 0.4361], ["O", 0.9737, 0.1334, 0.705], ["O", 0.458, 0.8948, 0.544], ["O", 0.2946, 0.2793, 0.5528], ["O", 0.1654, 0.6401, 0.8455], ["O", 0.0049, 0.6078, 0.6628], ["Ta", 0.557, 0.0864, 0.804], ["Ta", 0.7676, 0.09, 0.6912], ["O", 0.222, 0.756, 0.4709], ["O", 0.8606, 0.7378, 0.6604], ["O", 0.3732, 0.0502, 0.4395], ["Ta", 0.8767, 0.8475, 0.4332], ["O", 0.5513, 0.7908, 0.789], ["O", 0.3077, 0.3631, 0.325], ["O", 0.9496, 0.8339, 0.5637], ["O", 0.0507, 0.8676, 0.4456], ["O", 0.4345, 0.9144, 0.8417], ["O", 0.1064, 0.7689, 0.7396], ["O", 0.1785, 0.7795, 0.5818], ["Ta", 0.2043, 0.2606, 0.2705], ["O", 0.0702, 0.3189, 0.5841], ["Ta", 0.8701, 0.4072, 0.5064], ["O", 0.2029, 0.2223, 0.6454], ["O", 0.5973, 0.9662, 0.3797], ["O", 0.1262, 0.0189, 0.7321], ["O", 0.8623, 0.7835, 0.7478], ["O", 0.6506, 0.2917, 0.3738], ["O", 0.0213, 0.3872, 0.4827], ["O", 0.6084, 0.7338, 0.3391], ["O", 0.7088, 0.1165, 0.8447], ["Ta", 0.0538, 0.9483, 0.3092], ["O", 0.5563, 0.4721, 0.8874], ["Ta", 0.8004, 0.8861, 0.567], ["Ta", 0.2763, 0.7396, 0.5349], ["O", 0.5642, 0.2582, 0.8202], ["Ta", 0.9646, 0.943, 0.69], ["O", 0.4995, 0.3996, 0.6246], ["Ta", 0.0755, 0.2907, 0.6525], ["O", 0.0043, 0.5145, 0.75], ["O", 0.791, 0.4539, 0.4529], ["O", 0.0191, 0.106, 0.3129], ["O", 0.7839, 0.9132, 0.2694], ["O", 0.9408, 0.7909, 0.2697], ["O", 0.6257, 0.6154, 0.2456], ["Ta", 0.8996, 0.6249, 0.7242], ["O", 0.6801, 0.1199, 0.7456], ["O", 0.9582, 0.3386, 0.8337], ["O", 0.7205, 0.498, 0.6964], ["O", 0.4046, 0.6144, 0.8682], ["O", 0.4598, 0.1374, 0.5757], ["O", 0.3959, 0.0154, 0.7574], ["O", 0.7344, 0.2595, 0.5472], ["Ta", 0.7195, 0.1698, 0.3785], ["Ta", 0.8648, 0.1089, 0.2681], ["O", 0.8906, 0.8445, 0.3566], ["O", 0.1806, 0.478, 0.6748], ["Ta", 0.175, 0.6353, 0.7055], ["O", 0.7403, 0.6546, 0.428], ["Ta", 0.3624, 0.2186, 0.6105], ["O", 0.4425, 0.804, 0.2815], ["O", 0.5669, 0.6317, 0.6946], ["O", 0.3633, 0.6071, 0.383], ["O", 0.3182, 0.4423, 0.4687], ["O", 0.8848, 0.0229, 0.4169], ["O", 0.6242, 0.0466, 0.6405], ["O", 0.1981, 0.086, 0.2619], ["O", 0.2638, 0.5665, 0.5442], ["O", 0.0494, 0.2752, 0.2474], ["Ta", 0.193, 0.3574, 0.5252], ["O", 0.8841, 0.2653, 0.6605], ["Ta", 0.659, 0.4547, 0.8393], ["O", 0.752, 0.91, 0.7096], ["O", 0.2928, 0.6506, 0.7604], ["O", 0.0616, 0.186, 0.4942], ["O", 0.807, 0.1156, 0.2019], ["O", 0.7809, 0.5572, 0.5946], ["Ta", 0.2533, 0.9566, 0.7079], ["O", 0.4902, 0.4058, 0.4038], ["H", 0.5002, 0.7885, 0.2579], ["H", 0.536, 0.5323, 0.2379], ["H", 0.3397, 0.3595, 0.1857], ["H", 0.7335, 0.0403, 0.1825], ["H", 0.2123, 0.3188, 0.8644], ["H", 0.8105, 0.1884, 0.8445], ["H", 0.3497, 0.3329, 0.8843], ["H", 0.4682, 0.5768, 0.8747]]}, "structure_after_r2scan": {"lattice_angstrom": [[10.97, 0.0, 0.0], [-5.485, 9.5, 0.0], [0.0, 0.0, 26.601]], "sites_fractional": [["W", 0.1952, 0.6244, 0.0399], ["S", 0.8623, 0.292, 0.9806], ["S", 0.8624, 0.2903, 0.0989], ["W", 0.3622, 0.9578, 0.0397], ["S", 0.0282, 0.6237, 0.9809], ["S", 0.0293, 0.6249, 0.0991], ["W", 0.1948, 0.1239, 0.0399], ["S", 0.8615, 0.7897, 0.9808], ["S", 0.8629, 0.7916, 0.0989], ["W", 0.3621, 0.4583, 0.04], ["S", 0.0291, 0.1243, 0.9805], ["S", 0.0284, 0.1242, 0.099], ["W", 0.5278, 0.7905, 0.0399], ["S", 0.1952, 0.4578, 0.9807], ["S", 0.1948, 0.4574, 0.0988], ["W", 0.5295, 0.2912, 0.0405], ["S", 0.1955, 0.9578, 0.9806], ["S", 0.1956, 0.9575, 0.0988], ["W", 0.6953, 0.6243, 0.0405], ["S", 0.3629, 0.291, 0.9817], ["S", 0.3614, 0.291, 0.0989], ["W", 0.863, 0.9576, 0.0396], ["S", 0.5294, 0.6252, 0.9815], ["S", 0.5283, 0.6245, 0.0993], ["W", 0.6957, 0.1251, 0.0396], ["S", 0.3616, 0.7905, 0.9806], ["S", 0.3617, 0.7912, 0.0989], ["W", 0.8624, 0.4577, 0.0404], ["S", 0.529, 0.1253, 0.9807], ["S", 0.529, 0.1235, 0.0989], ["W", 0.0289, 0.7909, 0.0398], ["S", 0.696, 0.4577, 0.982], ["S", 0.6958, 0.4579, 0.0997], ["W", 0.0286, 0.2906, 0.0397], ["S", 0.6952, 0.9575, 0.9808], ["S", 0.6957, 0.9574, 0.0978], ["O", 0.3638, 0.1324, 0.6701], ["Ta", 0.5964, 0.0866, 0.5737], ["Ta", 0.7275, 0.7225, 0.2992], ["Ta", 0.9832, 0.7292, 0.6054], ["O", 0.7288, 0.0267, 0.5569], ["Ta", 0.2202, 0.8992, 0.4195], ["O", 0.9064, 0.289, 0.3789], ["O", 0.8231, 0.4958, 0.8772], ["O", 0.7912, 0.8611, 0.4995], ["Ta", 0.6642, 0.4786, 0.4005], ["O", 0.1572, 0.951, 0.3567], ["O", 0.6586, 0.7372, 0.6001], ["O", 0.8324, 0.5665, 0.7937], ["Ta", 0.6609, 0.5872, 0.6442], ["O", 0.9739, 0.5866, 0.5469], ["O", 0.2341, 0.2855, 0.8712], ["O", 0.755, 0.179, 0.452], ["O", 0.0946, 0.9173, 0.6533], ["O", 0.3012, 0.8211, 0.3753], ["Ta", 0.4532, 0.7989, 0.3518], ["Ta", 0.652, 0.7437, 0.7552], ["O", 0.1255, 0.2835, 0.4028], ["Ta", 0.3094, 0.4304, 0.3962], ["O", 0.292, 0.8271, 0.681], ["O", 0.7382, 0.1462, 0.309], ["O", 0.7236, 0.565, 0.3386], ["O", 0.3247, 0.3639, 0.2192], ["Ta", 0.9756, 0.5238, 0.8301], ["O", 0.62, 0.5934, 0.7971], ["O", 0.9014, 0.0131, 0.6283], ["Ta", 0.3634, 0.7403, 0.8295], ["Ta", 0.9526, 0.2169, 0.4402], ["O", 0.9705, 0.1488, 0.7077], ["O", 0.4529, 0.908, 0.5454], ["O", 0.2965, 0.3004, 0.5549], ["O", 0.1654, 0.6594, 0.8494], ["O", 0.0027, 0.6233, 0.6662], ["Ta", 0.5571, 0.1009, 0.8072], ["Ta", 0.7633, 0.1039, 0.693], ["O", 0.2113, 0.7689, 0.474], ["O", 0.8598, 0.753, 0.6646], ["O", 0.3572, 0.0588, 0.4403], ["Ta", 0.8587, 0.8492, 0.4345], ["O", 0.5473, 0.8081, 0.7906], ["O", 0.2813, 0.3663, 0.3231], ["O", 0.9489, 0.8502, 0.5674], ["O", 0.0307, 0.8648, 0.4458], ["O", 0.4339, 0.9324, 0.8458], ["O", 0.1044, 0.7858, 0.7426], ["O", 0.1786, 0.7967, 0.586], ["Ta", 0.1831, 0.2575, 0.2684], ["O", 0.0694, 0.3357, 0.5864], ["Ta", 0.8647, 0.4258, 0.5104], ["O", 0.1976, 0.233, 0.6465], ["O", 0.5841, 0.9693, 0.3822], ["O", 0.1252, 0.0364, 0.735], ["O", 0.8618, 0.8023, 0.751], ["O", 0.638, 0.2956, 0.3779], ["O", 0.0067, 0.3963, 0.4847], ["O", 0.5919, 0.7382, 0.3388], ["O", 0.7095, 0.1315, 0.8473], ["Ta", 0.034, 0.9507, 0.3103], ["O", 0.5518, 0.4869, 0.8884], ["Ta", 0.7981, 0.8993, 0.5698], ["Ta", 0.2699, 0.753, 0.5371], ["O", 0.5644, 0.2729, 0.8219], ["Ta", 0.9631, 0.9597, 0.6936], ["O", 0.4986, 0.4136, 0.628], ["Ta", 0.073, 0.3056, 0.6546], ["O", 0.0019, 0.5318, 0.7534], ["O", 0.7785, 0.464, 0.4569], ["O", 0.0016, 0.1112, 0.313], ["O", 0.7744, 0.9106, 0.2691], ["O", 0.9245, 0.7865, 0.2734], ["O", 0.6093, 0.6077, 0.2483], ["Ta", 0.8984, 0.6421, 0.7278], ["O", 0.6774, 0.1337, 0.7477], ["O", 0.9582, 0.3573, 0.8368], ["O", 0.7204, 0.5111, 0.6995], ["O", 0.4088, 0.6355, 0.8719], ["O", 0.4562, 0.1512, 0.578], ["O", 0.3939, 0.0298, 0.7603], ["O", 0.7321, 0.2754, 0.5505], ["Ta", 0.7083, 0.1745, 0.3815], ["Ta", 0.8435, 0.1055, 0.2658], ["O", 0.8698, 0.8478, 0.3584], ["O", 0.1774, 0.4918, 0.6784], ["Ta", 0.1729, 0.6499, 0.7094], ["O", 0.7154, 0.6578, 0.4302], ["Ta", 0.3605, 0.2337, 0.6127], ["O", 0.429, 0.8227, 0.2834], ["O", 0.5663, 0.6459, 0.6979], ["O", 0.3442, 0.6095, 0.3812], ["O", 0.3045, 0.4519, 0.4677], ["O", 0.8733, 0.0289, 0.4209], ["O", 0.6191, 0.0588, 0.642], ["O", 0.1782, 0.0835, 0.2625], ["O", 0.2596, 0.5804, 0.5451], ["O", 0.0254, 0.261, 0.2406], ["Ta", 0.1913, 0.3728, 0.5266], ["O", 0.8812, 0.2785, 0.662], ["Ta", 0.6569, 0.4694, 0.8417], ["O", 0.7498, 0.9256, 0.7119], ["O", 0.2893, 0.6672, 0.7644], ["O", 0.0559, 0.1999, 0.4977], ["O", 0.7494, 0.098, 0.2065], ["O", 0.7823, 0.5727, 0.5984], ["Ta", 0.2525, 0.9729, 0.7112], ["O", 0.4713, 0.4082, 0.4027], ["H", 0.4899, 0.8259, 0.2566], ["H", 0.5226, 0.5284, 0.236], ["H", 0.3261, 0.3435, 0.1838], ["H", 0.7347, 0.0631, 0.1725], ["H", 0.1902, 0.3407, 0.864], ["H", 0.8102, 0.2058, 0.8471], ["H", 0.3289, 0.3525, 0.8817], ["H", 0.4697, 0.5945, 0.8787]]}, "definitions": "The barrier for holes is the channel's valence edge less the insulator's, and that for electrons is the insulator's conduction edge less the channel's. By our own rule, the glass's valence edge passes over one filled level for every 20 anions, which in oxides usually puts it 0.2 to 0.7 eV under the highest, and with nitrogen can put it further. Its conduction edge passes over up to as many empty levels that are spread over fewer than ten atoms.", "run_times": ["r²SCAN and HSE06 on the channel in our DFT code, 2 runs (3 to 12 atoms): 22 to 28 s each on 16 vCPUs (AMD EPYC, Intel Xeon).", "melt, quench and vibrations of the glass with PET-MAD, 6 runs (98 atoms): 900 to 1,981 s each on 4 vCPUs (AMD EPYC, Intel Xeon).", "r²SCAN relaxation of the glass in our DFT code, 6 runs (98 atoms): 135 to 507 s each on 16 vCPUs (AMD EPYC, Intel Xeon).", "levels of the glass in our DFT code, once with HSE06 and twice with dielectric-dependent PBE0, 6 runs (98 atoms): 205 to 414 s each on 16 vCPUs (AMD EPYC).", "melt and quench of the film with PET-MAD, 16 runs (117 atoms): 723 to 2,313 s each on 4 vCPUs (AMD EPYC, Intel Xeon).", "relaxation of the sheet on the film with PET-MAD and D3, 16 runs (153 atoms): 281 to 653 s each on 4 vCPUs (AMD EPYC, Intel Xeon).", "r²SCAN+rVV10 relaxation of the stack in our DFT code, 16 runs (153 atoms): 56 to 257 s each on 16 vCPUs (AMD EPYC, Intel Xeon)."]}